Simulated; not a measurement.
{"formula": "La2Ni4PdSi3", "space_group": "P-4m2", "property": "orbital make-up of the electronic states", "method": {"name": "r²SCAN, with Löwdin's projections of the states", "program": "our DFT code", "known_error": "In our tests on 61 crystals, our DFT code and VASP agreed within 0.05 eV on a centre and 1 point on a share nine times in ten, but another choice of orbitals often changes a share by 10 to 60% of itself, and typically moves a centre by 0.1 eV, or by 0.3 for an early metal's d and 0.7 for a metal's p."}, "notes": ["Our DFT code projects the states on free atoms' orbitals, made orthogonal by Löwdin's method, and our own script averages over energy, so counts and shares are approximate.", "A shell's centre is the mean energy of the middle 80% of its filled states, over all its element's atoms, and its marks are the means around their 10% and 90% points. Its count includes its share of the bonds, so a formally empty shell has one too.", "Energies are from the Fermi level, and states are counted down to −12 eV, or −17 for La 5d and Si 3p. A shell may have gaps between its marks, so its centre is a mean and needn't be a level. Weight in a distant band can pull a mark far out, and the centre too.", "Densities of states are of both spins, and are converged to about 5%, except beside narrow peaks and in dips. Those at the Fermi level are averaged over about 0.1 eV, so beside a steep edge they take in its tail.", "The rest of the states lies in shells that aren't named, such as most elements' outer s, or in no orbital, as between the atoms. Most metals' empty p shells aren't projected on, so their neighbours' counts and shares take in part of that weight.", "The d shell of La is wide enough to take in part of the neighbours' states, so its weight in the filled states and at the Fermi level can be too high.", "The f shell of La is empty in the free atom, so its count is mixed in from other states, and its weight in the filled states and at the Fermi level depends much on the projection."], "structure": {"cell": {"a": 4.105, "c": 9.742}, "sites": [["La", "2g", 0, 0.5, 0.2509], ["Ni", "1a", 0, 0, 0], ["Ni", "1b", 0.5, 0.5, 0], ["Ni", "2g", 0, 0.5, 0.6434], ["Pd", "1c", 0.5, 0.5, 0.5], ["Si", "1d", 0, 0, 0.5], ["Si", "2g", 0, 0.5, 0.884]], "relaxed_in": "r²SCAN", "starting_structure": "a calculated one from the Alexandria database"}, "values": {"filled_shells": {"La 5d": {"electrons_per_atom": 2.3, "centre_eV": -2.88, "lower_mark_eV": -7.5, "upper_mark_eV": -0.4}, "La 4f": {"electrons_per_atom": 0.2, "centre_eV": -1.97, "lower_mark_eV": -4.8, "upper_mark_eV": -0.3}, "Ni 3d": {"electrons_per_atom": 8.9, "centre_eV": -2.02, "lower_mark_eV": -3.5, "upper_mark_eV": -0.8}, "Pd 4d": {"electrons_per_atom": 9.3, "centre_eV": -3.35, "lower_mark_eV": -4.6, "upper_mark_eV": -1.0}, "Si 3p": {"electrons_per_atom": 3.0, "centre_eV": -3.25, "lower_mark_eV": -5.9, "upper_mark_eV": -0.6}}, "states_at_the_fermi_level_per_eV_per_atom": 0.71, "mean_states_per_eV_per_atom_in_ranges_from_the_fermi_level": {"−1.5 to 0 eV": 1.05, "−0.3 to 0 eV": 0.74, "0 to 0.3 eV": 0.68, "0 to 1.5 eV": 0.5}, "shares_at_the_fermi_level_percent": {"Ni 3d": 38, "Si 3p": 24, "La 5d": 19, "Pd 4d": 6, "La 4f": 3, "the rest": 10}, "states_at_the_fermi_level_per_eV_per_atom_of_its_element": {"La 5d": 0.67, "La 4f": 0.089, "Ni 3d": 0.68, "Pd 4d": 0.41, "Si 3p": 0.58}}, "ground_state": {"method": "r²SCAN", "program": "our DFT code", "energy_above_hull_meV_per_atom": 92, "magnetic_order": "none"}, "notes_on_the_results": {"notes": ["Within 1.5 eV of the Fermi level the density of states, per eV and atom and averaged over about 0.1 eV, is highest (1.83) at −1.30 eV. It stays above half of that from −2.68 to −1.07 eV, which reaches beyond those 1.5 eV. Within 1.5 eV of the Fermi level it is lowest (0.33) at +0.95 eV."]}, "run_times": {"this_property": ["Our DFT code, r²SCAN single point with density of states (10 atoms, 324 k-points, 1,792-point k-mesh for the density of states): 29 s on 16 vCPUs (AMD EPYC)."]}}